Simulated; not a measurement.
{"formula": "Rb2K2ZnBi2", "space_group": "R-3m", "property": "relaxed structure and formation energy", "method": {"name": "r²SCAN+rVV10", "program": "dft"}, "notes": ["A learned potential took the relaxation's first steps, and DFT finished it. No distortion of lower symmetry was looked for, except any that an order of spins or orbitals brings, so the crystal may be unstable against one.", "The values with spin–orbit coupling rest on a further run, with no atom moved. All the others leave it out.", "The hull is built from a list of measured and predicted phases of these elements, in the same method. Most of those were relaxed by a learned potential and then loosely by DFT, which in a few left the potential's cell as it was.", "Without spin–orbit coupling, which lowers free atoms of Tl, Pb, Bi and Po, the cohesive energy is too high.", "The formation energy is relative to bcc Rb, bcc K, hcp Zn and rhombohedral Bi.", "Our list of phases has no other structure of this formula, so none was compared.", "Its two gaps alone don't show whether spin–orbit coupling has inverted the bands.", "Without spin–orbit coupling, the gap in r²SCAN+rVV10 of a compound of Pb, Bi or Po can be far wider than the real one, as it is in PbTe and Bi₂Te₃.", "With spin–orbit coupling a gap in r²SCAN+rVV10 is usually too narrow, unless the bands are inverted, so it needn't be nearer the real one than the gap without."], "values": {"formation_energy_eV_per_atom": -0.458, "energy_above_hull_meV_per_atom": 11, "cohesive_energy_eV_per_atom": 1.93, "band_gap_eV": 0.8, "gap_is_direct": false, "least_direct_gap_eV": 0.88, "density_g_per_cm3": 3.8, "volume_Å3_per_atom": 45.69, "magnetic_order": "none", "formation_energy_with_spin_orbit_eV_per_atom": -0.451, "band_gap_with_spin_orbit_eV": 0.47, "least_direct_gap_with_spin_orbit_eV": 0.47, "dimensions_of_bonding": 3, "is_polar": false, "nearest_neighbours_Å": {"Zn–Bi": 2.55, "K–Bi": 3.52, "Rb–Zn": 3.77}, "neighbours": {"Rb": "3 Zn at 3.77 Å, 3 Bi at 3.80 Å, 4 K (3 at 4.28 and 1 at 4.84 Å) and 3 Rb at 4.34 Å", "K": "4 Bi (1 at 3.52 and 3 at 3.72 Å), 4 Rb (3 at 4.28 and 1 at 4.84 Å) and 3 K at 4.34 Å", "Zn": "2 Bi at 2.55 Å (180° apart) and 6 Rb at 3.77 Å", "Bi": "1 Zn at 2.55 Å, 4 K (1 at 3.52 and 3 at 3.72 Å) and 3 Rb at 3.80 Å"}, "lowest_mixture_of_other_formulas": [{"formula": "K4ZnBi2", "space_group": "C222_1", "share_of_atoms": 0.5, "formation_energy_eV_per_atom": -0.469, "structure_is_from": "the Materials Project"}, {"formula": "Rb4ZnBi2", "space_group": "C222_1", "share_of_atoms": 0.5, "formation_energy_eV_per_atom": -0.47, "structure_is_by_analogy": true}], "energy_above_that_mixture_meV_per_atom": 11}, "structure": {"cell": {"a": 6.179, "c": 29.018}, "sites": [["Rb", "6c", 0, 0, 0.3759], ["K", "6c", 0, 0, 0.2092], ["Zn", "3a", 0, 0, 0], ["Bi", "6c", 0, 0, 0.0877]], "relaxed_in": "r²SCAN+rVV10", "before_relaxation": {"source": "a calculated one from the Open Quantum Materials Database", "space_group": "R-3m", "cell": {"a": 6.268, "c": 29.452}, "sites": [["Rb", "6c", 0, 0, 0.3807], ["K", "6c", 0, 0, 0.2096], ["Zn", "3a", 0, 0, 0], ["Bi", "6c", 0, 0, 0.0881]]}}, "notes_on_the_results": {"notes": ["The relaxed crystal is itself among the listed phases, one from OQMD.", "No moments survive from a start with parallel spins.", "The band gap is indirect, from the zone-boundary point k = (0, 0.5, 1) to Γ. The least direct gap lies at Γ. Here k is in the reciprocal axes of the conventional cell."], "on_the_method": {"known_error": "On compounds with a large volume per atom in our tests, it missed measured formation enthalpies by 0.06 eV per atom and volumes by 1.7% on average. Its competing phases and elements may have used any of our builds. Put on one zero, their energies agreed within 0.13 meV per atom in nine of ten, but about one magnetic run in fifty ended in another state."}}, "run_times": {"relaxation_and_ground_state": ["The learned potential PET-MAD, first guess at the structure, which DFT may not use (7 atoms): 15 s on 4 vCPUs (AMD EPYC).", "r²SCAN+rVV10 single point, 3 runs (7 atoms): from 4 s (32 k-points) to 6 s (200 k-points) on 4 vCPUs (AMD EPYC), summing to 16 s.", "r²SCAN+rVV10 relaxation (7 atoms, 64 k-points, 6 steps): 10 s on 4 vCPUs (AMD EPYC).", "r²SCAN+rVV10 relaxation (7 atoms, 108 k-points, 2 steps): 4 s on 16 vCPUs (AMD EPYC).", "r²SCAN+rVV10 single point with band energies, 2 runs (7 atoms, 108 k-points): 7 s (bands at 21 k-points) and 9 s (bands at 48 k-points) on 4 vCPUs (AMD EPYC).", "r²SCAN+rVV10+SOC single point with band energies, 2 runs (7 atoms, 32 k-points): 5 s (bands at 9 k-points) and 6 s (with a search for the band edges over many further k-points) on 16 vCPUs (AMD EPYC).", "Together these used 7.8 vCPU-minutes."]}}